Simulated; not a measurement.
{"formula": "ZnGeAsP", "space_group": "I2_12_12_1", "property": "large polarons", "method": {"name": "r²SCAN, by Fröhlich's model and Feynman's solution of it, from the band masses, the Born charges and the vibrations at Γ", "program": "dft", "known_error": "In our tests on six simple semiconductors and halides, the electrons' coupling lay within 20% of the value that follows from measurements in five (listed by Devreese, arXiv:cond-mat/0004497) and was half of it in CuCl (whose measured phonon we took from memory), and holes, edges of d or f bands and compounds of Pb, Bi or Po weren't tested."}, "notes": ["Spin–orbit coupling is left out. Where an edge is made of the levels of As, other than s levels, it can change that carrier's mass severalfold, and the other values change with the mass.", "Masses are in electron masses, at the polar phonons' energy from each band edge, and α is the Fröhlich coupling. The model leaves out short-range forces, which can trap a carrier whatever its α.", "Here k is in the reciprocal vectors of the cell that is given.", "The remaining notes are on the crystal's structure and ground state.", "The gap in r²SCAN is typically 20 to 30% too narrow, by our tests."], "caution": "Some of these results are doubtful; see the notes after them.", "structure": {"cell": {"a": 5.534, "b": 5.574, "c": 10.975}, "sites": [["Zn", "4c", 0, 0.25, 0.1166], ["Ge", "4c", 0, 0.25, 0.6223], ["As", "4a", 0.7533, 0, 0.25], ["P", "4b", 0.25, 0.992, 0]], "relaxed_in": "r²SCAN", "starting_structure": "a calculated one from the Materials Project"}, "values": {"electron_frohlich_coupling": null, "electron_polaron_binding_meV": null, "electron_polaron_mass_m_e": null, "hole_frohlich_coupling": 0.12, "hole_polaron_binding_meV": 4.7, "hole_polaron_mass_m_e": 0.35, "mean_longitudinal_polar_phonon_meV": 39}, "ground_state": {"method": "r²SCAN", "program": "dft", "energy_above_hull_meV_per_atom": 7, "magnetic_order": "none"}, "notes_on_the_results": {"notes": ["ε∞ is 11.80 and ε₀ is 13.4, and 1/ε∞ − 1/ε₀, as a mean over directions, is 0.0103. The longitudinal polar modes that screen most lie between 30 and 46 meV.", "Electrons, at the zone-boundary point k = (0.5, 0.5, 0): the conductivity mass is 0.25, and α uses ⟨√m⟩² = 0.24. Summed over the polar modes, α is 0.09, and with a mean phonon of 39 meV the length √(ħ/2mω) is 20.2 Å. The polaron is bound by 3.7 meV, and its mass is 0.25. None of these numbers for the electrons counts as a value, since in r²SCAN another valley at Γ, or a flat stretch of the band, lies within 0.05 eV of their edge, and the model leaves that out.", "Holes, at Γ: the conductivity mass is 0.35, and α uses ⟨√m⟩² = 0.39, over 2 bands. Summed over the polar modes, α is 0.12, and with a mean phonon of 39 meV the length √(ħ/2mω) is 15.9 Å. The polaron is bound by 4.7 meV, and its mass is 0.35. By direction and band, the masses run from about 0.093 to 1.4 or more, so one mass stands for them only roughly.", "Each band within 0.12 eV of an edge is calculated out to 0.4 Å⁻¹ from it, and interpolated smoothly between the calculated directions. The conductivity mass is from the carriers' mean squared speed in those bands, by Boltzmann's weights. Their kT is set to two fifths of the phonons' energy, so that a parabolic band's current would be carried at that energy.", "For the coupling and the range of masses, a band is taken as a parabola in each direction, which understates α and the polaron's mass where it flattens further out. Where it doesn't reach the phonons' energy, the parabola is fitted where it comes nearest to that, and is rough. In the coupling, a split-off band counts by its Boltzmann factor at 300 K, or is left out if it's over 0.04 eV away and flat in some direction. A polaron's mass is the conductivity mass times the factor that Feynman's whole solution gives for the ellipsoid that best fits its band.", "With so narrow a calculated gap, ε∞ and a light band's mass can be far off, and the polarons' values with them."]}, "run_times": {"this_property": ["r²SCAN DFPT Γ-point phonons, permittivity and Born charges with their ground state (8 atoms, 128 k-points, 432-point k-mesh for the density and further k-points of its own for the field's response): 83 s on 16 vCPUs (AMD EPYC).", "r²SCAN single point with band energies, 6 runs (8 atoms, 72 k-points): from 8 s (bands at 25 k-points) to 59 s (bands at 169 k-points) on 4 vCPUs, summing to 2.0 min.", "Together these used 30 vCPU-minutes."]}}